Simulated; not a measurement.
{"formula": "PuI2Cl6", "space_group": "C2/c", "property": "Bader charges", "method": {"name": "r²SCAN+rVV10, with Bader's analysis of the density", "program": "our DFT code", "known_error": "In our tests on over 100 crystals, our DFT code's and VASP's mean charges of an element differed by 0.01 e in the median, and by about 0.3 e at most, in perchlorates, where our DFT code's match a calculation with all the electrons."}, "notes": ["Sites are numbered by element in the order of the structure's list, and are given only where an element's atoms differ by 0.05 e or more.", "A Bader charge is not an oxidation state: in a salt it's usually smaller, and in an alloy it also counts how the atoms share the space.", "Our own script averages the atoms' charges, and gives any maximum of the density on a bond between two like atoms of a non-metal or metalloid to those atoms.", "The values leave out spin–orbit coupling.", "The remaining notes are on the crystal's structure and ground state.", "A partly filled 5f shell has several states in r²SCAN, and a calculation can end in one that is up to 0.1 eV per atom above the lowest, with another gap and another ranking of the magnetic orders.", "r²SCAN puts the filled 5f levels of plutonium too high and the empty ones too low, so the real gap may be much wider than r²SCAN's, as it was by 1.5 to 2 eV in our tests of three dioxides.", "r²SCAN+rVV10 can choose the wrong magnetic order, or give one to a crystal that really has none."], "caution": "The crystal's structure or ground state is in some doubt; see the notes after the results.", "values": {"mean_charges_e": {"Pu": 2.23, "I": 0.4, "Cl": -0.5}, "charges_of_unlike_sites_e": {"Cl1": -0.61, "Cl2": -0.54, "Cl3": -0.35}, "mean_basin_volumes_Å3": {"Pu": 18.9, "I": 40.3, "Cl": 32.7}}, "structure": {"cell": {"a": 14.333, "b": 12.103, "c": 7.688, "beta": 113.37}, "sites": [["Pu", "4e", 0, 0.0776, 0.25], ["I", "8f", 0.1386, 0.4981, 0.4836], ["Cl", "8f", 0.1019, 0.0737, 0.63], ["Cl", "8f", 0.1185, 0.2195, 0.223], ["Cl", "8f", 0.1367, 0.3606, 0.7355]], "relaxed_in": "r²SCAN+rVV10", "starting_structure": "a calculated one from the Alexandria database"}, "ground_state": {"method": "r²SCAN+rVV10", "program": "our DFT code", "energy_above_hull_meV_per_atom": 82, "magnetic_order": "ferromagnetic", "kind_of_order_is_decided_in_this_method": false}, "notes_on_the_results": {"notes": ["The basins leave out 3% of the cell, where the density is under 0.001 electrons per bohr³.", "The remaining notes are on the crystal's structure and ground state.", "The crystal's relaxation moved far from the starting structure.", "The ground state's moments on plutonium are the spins alone, without the orbital moments that spin–orbit coupling brings. The real moments on plutonium, and their order, may be quite different, or they may vanish.", "The magnetic order is undecided, since the lowest states are too close to rank with confidence."]}, "run_times": {"this_property": ["Our DFT code, r²SCAN+rVV10 single point with Bader charges (18 atoms, 160 k-points, spin-polarised): 2.9 min on 16 vCPUs (Intel Xeon)."]}}